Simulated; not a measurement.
{"step": "BHN(C(CH3)(NCH3))(CH3)* → Me-amd* + BH*", "abbreviations": {"Me-amd": "N,N'-dimethylacetamidinate, C4H9N2"}, "face": "Co(0001)", "about": "Part of a network of reactions for the thermal atomic layer deposition of Co on itself. The slab was cut from the crystal at rev-vdW-DF2's lattice (a = 2.478, c = 4.003 Å), and is 6.0 Å thick, with its lowest 50% of atoms held. It's a magnet in rev-vdW-DF2, with up to 1.7 μB on an atom, and the learned potentials that proposed its structures take no spin. In rev-vdW-DF2's tests of this slab with Cl, CO and an adatom, a finer k-mesh than the energies' moved an energy of adsorption by up to 0.02 eV (1.2%), a wider cell (where the site was the same) by 0.01 eV (0.7%), and more held layers by 0.02 eV (0.9%), where the percentages are of those energies' mean size. r²SCAN+rVV10 makes the clean slab a stronger magnet than rev-vdW-DF2 does (1.80 μB an atom against 1.67), and can stand apart on it: counted from CH₄ and H₂, it puts a C atom 0.67 eV higher, against at most 0.13 on the pure metals without spin.", "method": "Plane-wave PAW DFT in our DFT code. rev-vdW-DF2 made the structures and vibrations, from starts that learned potentials proposed, and r²SCAN+rVV10, optB88-vdW and RPBE are single points on those structures. optB88-vdW is close kin to rev-vdW-DF2, so their agreement shows little, and RPBE has no dispersion, so it binds large fragments too weakly. A star marks what is adsorbed. Each fragment is alone in its cell on a clean face, where a film that grows is crowded and rough. Energies are electronic, with no zero-point energy unless they say so. The slab is Co64, with its lowest 32 atoms held, in a cell of 0.85 nm² by 25 Å, with a dipole correction. Its k-mesh is 2×2 shifted for structures and 3×3 shifted for energies, which are extrapolated from a Gaussian smearing of 0.2 eV. Each energy had a search for lower electronic states. rev-vdW-DF2's also tested for a magnet, and the other methods have spin only where it found one. Wavenumbers are with the slab held still, so by the reduced mass the stretch of a bond to one of its atoms is too low, by up to about half where that atom is much the lighter. Reactants and products are each at their lowest found, and apart, from runs that aren't among those timed here. Atoms count as bonded within 1.22 times the sum of their covalent radii plus 0.1 Å, and hollows of different stacking aren't told apart.", "search": "The learned potential PET-MAD began 18 scans and 40 guesses with the bonds half made, and refined the lowest, which it also tried at 24 other places. Another learned potential climbed from 32 copies of the lowest tops. DFT tried 4 of the lowest paths, and a lower one may exist. Moves between sites and conformers are taken to be faster than the step. One calculator jumped between all these structures, which is the likely cause of any warning on its trajectory's energy.", "known_errors": ["Against 15 barriers of small molecules on Ru, Rh, Ir and NiAl, derived from measurements (three are those of functionals that match molecular beams, one of them RPBE), the mean absolute error was 0.41 eV (46% of the mean size) in rev-vdW-DF2, 0.50 (55%) in r²SCAN+rVV10, 0.35 (39%) in optB88-vdW and 0.16 (18%) in RPBE. On average rev-vdW-DF2 put the 7 from the gas 0.56 eV (77%) too low, the 5 splittings on the surface 0.29 eV (31%) too low and the 3 recombinations 0.28 eV (22%) too high. In rev-vdW-DF2, 29 differences between them of over 0.2 eV (0.87 on average) were 58% off, and 86% had the right sign. So rev-vdW-DF2 missed our pass mark (0.2 eV and 25%, with differences under 50% off and 85% right in sign). RPBE met it. Trends between faces are barely tested. No measured case had a halogen, a precursor or a large ligand, or was on Mo or a silicide.", "A random 162 steps were searched again on PET-MAD alone, about three times as hard and from another seed. In rev-vdW-DF2 its top was over 0.1 eV lower (about 14% of a typical barrier) in 24, and that much higher in 11. Only 10 of the lower ones were converged saddles that lead to the products, and those were at most 0.5 eV lower.", "As a test of the program alone, VASP made r²SCAN+rVV10 single points on the same structures for 1099 steps of smaller fragments without spin. Its barriers differed from our DFT code's by a mean 0.004 eV (0.6% of their mean size), and by at most 0.03."], "outcome": "The top is a saddle that was converged on DFT's forces, with a negative curvature along its mode. DFT relaxations from its two sides gave the structures before and after it. Those could stop at 0.05 eV/Å, so either may be a shelf and no true minimum.", "top_above_the_reactants_eV": {"rev-vdW-DF2": 0.9, "r²SCAN+rVV10": 0.73, "optB88-vdW": 0.82, "RPBE": 0.64, "range": "0.26 eV, 34% of their mean size (0.17 eV without RPBE)"}, "reaction_energy_eV": {"rev-vdW-DF2": 0.62, "r²SCAN+rVV10": 0.46, "optB88-vdW": 0.5, "RPBE": 0.21, "range": "0.41 eV, 92% of their mean size (0.16 eV without RPBE)", "signs": "agree"}, "rates": {"about": "By transition-state theory, at kT/h over the highest in free energy of the top and the two sides, with no tunnelling, diffusion or count of equivalent paths. Where two fragments meet, a constant is per site, and is to be multiplied by both coverages. The adsorbate's atoms vibrate harmonically on a rigid slab, with imaginary modes and those under 50 cm⁻¹ raised to that, which understates the entropy of what is loosely bound.", "°C": [200, 300, 400], "forward": {"rev-vdW-DF2_zero_point_change_to_the_top_eV": -0.03, "rev-vdW-DF2_prefactor_over_the_top_at_300_°C_per_s": "6.3e+13", "log10_rate_constant_per_s": {"rev-vdW-DF2": [4.4, 6.1, 7.3], "r²SCAN+rVV10": [6.3, 7.6, 8.6], "optB88-vdW": [5.3, 6.9, 8.0], "RPBE": [7.3, 8.5, 9.3], "range": [2.9, 2.4, 2.0], "range_without_RPBE": [1.9, 1.5, 1.3]}}, "backward": {"rev-vdW-DF2_zero_point_change_to_the_top_eV": 0.01, "rev-vdW-DF2_prefactor_over_the_top_at_300_°C_per_s": "1.5e+12", "log10_rate_constant_per_s": {"rev-vdW-DF2": [9.0, 9.6, 10.0], "r²SCAN+rVV10": [9.1, 9.7, 10.0], "optB88-vdW": [8.7, 9.3, 9.7], "RPBE": [7.5, 8.3, 8.9], "range": [1.6, 1.4, 1.1], "range_without_RPBE": [0.4, 0.4, 0.3]}}}, "in_rev-vdW-DF2": {"apart": {"BHN(C(CH3)(NCH3))(CH3)*": "B to 3 Co; H to 1 Co; N to 1 Co; C to 1 Co; N to 2 Co", "BH*": "B to 3 Co", "Me-amd*": "N to 2 Co; N to 1 Co"}, "along_the_path": {"before": {"eV_against_the_top_on_the_structures_mesh": -0.86, "parting_B1–N3_Å": 1.47, "bonded": "B to 3 Co; H to 1 Co; N to 1 Co"}, "top": {"eV_against_the_top_on_the_structures_mesh": 0.0, "parting_B1–N3_Å": 2.03, "bonded": "B to 3 Co; N to 1 Co; N to 2 Co"}, "after": {"eV_against_the_top_on_the_structures_mesh": -0.22, "parting_B1–N3_Å": 3.31, "bonded": "B to 3 Co; N to 1 Co; N to 2 Co"}}, "at_the_top": {"bonds_to_the_slab_Å": {"B1–Co(s)": [1.96, 2.03, 2.05], "N3–Co(s)": [1.98], "N13–Co(s)": [2.1, 2.17]}, "own_bonds_Å": {"B1–H2": 1.21, "N3–C4": 1.47, "N3–C8": 1.34, "C8–C9": 1.5, "C8–N13": 1.35, "N13–C14": 1.48}, "bader_charge_e": -0.45, "bader_charges_e": {"B1": 0.6, "N3": -1.12, "C4": 0.31, "C8": 0.96, "C9": 0.02, "N13": -1.1, "C14": 0.29}, "work_function_eV": {"clean": 5.21, "with_it": 3.58}, "d_band_centre_of_the_bonded_atoms_when_clean_eV": -1.39, "moment_of_the_cell_μB": {"clean": 106.89, "with_it": 105.13}, "largest_move_of_a_slab_atom_Å": 0.16, "wavenumbers_cm-1": "214i 59 89 96 110 156 204 217 240 258 295 319 338 365 433 449 489 526 538 587 788 824 943 996 1011 1068 1082 1095 1118 1124 1336 1345 1367 1391 1400 1409 1425 1430 1442 1458 1465 2484 2785 2897 2916 2946 2962 2973 2975 3004 3088", "structure_Å": "B1 0.00 0.00 1.42; H2 -0.38 0.22 2.54; N3 1.52 -1.17 2.06; C4 0.86 -2.23 2.83; H5 -0.07 -2.50 2.32; H6 1.49 -3.13 2.90; H7 0.59 -1.89 3.85; C8 2.61 -0.59 2.60; C9 3.01 -0.97 4.00; H10 3.06 -2.07 4.10; H11 3.98 -0.57 4.29; H12 2.26 -0.61 4.73; N13 3.31 0.30 1.87; C14 4.37 1.03 2.60; H15 3.95 1.58 3.46; H16 5.19 0.37 2.93; H17 4.81 1.80 1.94; Co(s) -1.18 -0.87 0.01; Co(s) 1.29 -0.93 0.12; Co(s) 0.12 1.35 0.01; Co(s) 3.86 -0.82 0.08; Co(s) 2.58 1.26 0.16"}}, "run_times": ["a search for a fragment's poses with the learned potential PET-MAD (81 atoms): 607 s on 16 vCPUs (AMD EPYC).", "a search for a step's saddles with the learned potential PET-MAD (81 atoms): 937 s on 16 vCPUs (AMD EPYC).", "rev-vdW-DF2 search for a saddle and its ends in our DFT code, with the learned potential PET-MAD choosing the steps, 2 runs (81 atoms): 2,357 to 3,879 s each on 16 vCPUs (Intel Xeon).", "rev-vdW-DF2 relaxation of a slab in our DFT code (64 atoms): 82 s on 16 vCPUs (Intel Xeon).", "rev-vdW-DF2 single point on a slab in our DFT code, with a search for lower electronic states, 3 runs (64 to 81 atoms): 125 to 431 s each on 16 vCPUs (AMD EPYC, Intel Xeon).", "r²SCAN+rVV10 single point on a slab in our DFT code, with a search for lower electronic states, 2 runs (64 to 81 atoms): 301 to 487 s each on 16 vCPUs (AMD EPYC).", "optB88-vdW single point on a slab in our DFT code, with a search for lower electronic states, 2 runs (64 to 81 atoms): 136 to 188 s each on 16 vCPUs (AMD EPYC).", "RPBE single point on a slab in our DFT code, with a search for lower electronic states, 2 runs (64 to 81 atoms): 103 to 218 s each on 16 vCPUs (AMD EPYC).", "searches for saddles and their ends with a learned potential, and not DFT (81 atoms): 18 s on one shared H100.", "rev-vdW-DF2 force constants of an adsorbate by finite differences in our DFT code, 3 runs (81 atoms): 831 to 3,693 s each on 16 vCPUs (AMD EPYC, Intel Xeon)."]}